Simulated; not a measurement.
{"formula": "Ti3WN4", "space_group": "Pm-3m", "property": "phonon spectrum", "method": {"name": "harmonic phonons by finite displacements in r²SCAN", "program": "Our DFT code for the forces and phonopy 4.13 for the interpolation, with our own scripts for the force constants and sums", "known_error": "In our tests of r²SCAN, 11 of 136 crystals with a measured structure had an imaginary mode, and in 7 crystals whose lowest mode was at 20i to 73i cm⁻¹, VASP's lay within 9 cm⁻¹ of it."}, "notes": ["The force constants are from frozen waves at 5 distinct wavevectors, on a superlattice that is at least 12 Å across.", "The electrons are smeared by 0.15 eV, which weakens any anomaly that comes from the Fermi surface.", "The zone's boundary is listed only where a wave doubles the cell.", "In a metal an imaginary mode can depend on the functional: in our test on a compound without moments, one of about 70i cm⁻¹ in r²SCAN was a real 75 in PBEsol.", "The k-points can move a metal's low modes far: in our tests a denser mesh raised one by half in one metal, and made a large imaginary one real in another.", "The dispersion's lines are in the reciprocal axes of the conventional cell, and run from Γ up to the wave that doubles the primitive cell. A point with * is interpolated, which is least sure for the lowest branches, and can make a real mode imaginary.", "A negative frequency is an imaginary one.", "The values leave out spin–orbit coupling."], "caution": "Some of these results are doubtful; see the notes after them.", "structure": {"cell": {"a": 4.253}, "sites": [["Ti", "3c", 0, 0.5, 0.5], ["W", "1a", 0, 0, 0], ["N", "1b", 0.5, 0.5, 0.5], ["N", "3d", 0.5, 0, 0]], "relaxed_in": "r²SCAN", "starting_structure": "an ordered model of a disordered alloy, made by putting other elements into a structure from the Materials Project or the Crystallography Open Database and relaxing it with the learned potential PET-OMat"}, "values": {"has_imaginary_modes": true, "most_imaginary_frequency_cm-1": -97, "most_imaginary_at": "Γ", "highest_frequency_cm-1": 656, "optical_frequencies_at_gamma_cm-1": [-97, -97, -97, 169, 169, 169, 251, 251, 251, 457, 457, 457, 497, 497, 497, 528, 528, 528, 533, 533, 533], "frequencies_at_zone_boundary_cm-1": {"X": [47, 47, 143, 152, 152, 159, 159, 201, 215, 227, 252, 252, 462, 462, 487, 487, 515, 515, 519, 519, 528, 534, 543, 656], "R": [91, 91, 91, 146, 146, 146, 178, 178, 196, 196, 196, 263, 511, 511, 511, 532, 532, 532, 564, 564, 564, 586, 614, 614], "M": [114, 115, 115, 144, 177, 177, 187, 191, 191, 230, 234, 246, 470, 470, 501, 506, 525, 526, 526, 532, 555, 555, 613, 648]}, "dispersion_cm-1": {"(ζ, 0, 0)": {"ζ = 0": [-97, -97, -97, 0, 0, 0, 169, 169, 169, 251, 251, 251, 457, 457, 457, 497, 497, 497, 528, 528, 528, 533, 533, 533], "ζ = 1/8*": [-91, -91, -79, 62, 62, 85, 167, 167, 170, 243, 252, 252, 460, 460, 475, 495, 495, 506, 527, 527, 531, 531, 532, 549], "ζ = 1/4*": [-74, -74, 43, 112, 112, 163, 163, 163, 181, 223, 254, 254, 464, 464, 491, 491, 502, 523, 523, 525, 526, 526, 537, 594], "ζ = 3/8*": [-28, -28, 118, 143, 143, 160, 160, 203, 206, 212, 253, 253, 464, 464, 488, 488, 517, 517, 518, 522, 522, 539, 539, 639], "ζ = 1/2": [47, 47, 143, 152, 152, 159, 159, 201, 215, 227, 252, 252, 462, 462, 487, 487, 515, 515, 519, 519, 528, 534, 543, 656]}, "(ζ, ζ, 0)": {"ζ = 0": [-97, -97, -97, 0, 0, 0, 169, 169, 169, 251, 251, 251, 457, 457, 457, 497, 497, 497, 528, 528, 528, 533, 533, 533], "ζ = 1/8*": [-87, -87, -65, 74, 88, 126, 159, 165, 175, 239, 248, 253, 463, 476, 479, 494, 504, 505, 526, 529, 530, 531, 547, 548], "ζ = 1/4*": [-51, -42, 62, 133, 149, 153, 166, 185, 206, 206, 241, 255, 472, 486, 503, 511, 517, 519, 521, 521, 534, 539, 584, 592], "ζ = 3/8*": [83, 92, 103, 157, 162, 179, 182, 184, 186, 224, 239, 250, 472, 475, 507, 511, 517, 526, 530, 530, 546, 548, 608, 634], "ζ = 1/2": [114, 115, 115, 144, 177, 177, 187, 191, 191, 230, 234, 246, 470, 470, 501, 506, 525, 526, 526, 532, 555, 555, 613, 648]}, "(ζ, ζ, ζ)": {"ζ = 0": [-97, -97, -97, 0, 0, 0, 169, 169, 169, 251, 251, 251, 457, 457, 457, 497, 497, 497, 528, 528, 528, 533, 533, 533], "ζ = 1/8*": [-86, -86, -49, 94, 94, 148, 155, 172, 172, 240, 240, 254, 478, 478, 482, 502, 504, 504, 528, 531, 531, 545, 546, 546], "ζ = 1/4": [-54, -54, 83, 117, 148, 148, 177, 177, 211, 211, 226, 264, 506, 506, 513, 514, 517, 517, 531, 539, 539, 577, 584, 584], "ζ = 3/8*": [67, 67, 100, 129, 154, 154, 184, 184, 188, 188, 214, 266, 513, 513, 514, 526, 527, 527, 553, 555, 555, 589, 609, 609], "ζ = 1/2": [91, 91, 91, 146, 146, 146, 178, 178, 196, 196, 196, 263, 511, 511, 511, 532, 532, 532, 564, 564, 564, 586, 614, 614]}}, "density_of_states": {"bin_width_cm-1": 40, "percent_of_modes": [1, 3, 5, 9, 15, 8, 5, 0, 0, 0, 0, 3, 17, 22, 3, 4, 1], "percent_imaginary": 3.6}, "mean_frequency_cm-1": null, "zero_point_energy_meV_per_atom": null, "vibrational_entropy_J_per_K_mol_atoms": null, "isochoric_heat_capacity_J_per_K_mol_atoms": null}, "ground_state": {"method": "r²SCAN", "program": "our DFT code", "energy_above_hull_meV_per_atom": 138, "magnetic_order": "none"}, "notes_on_the_results": {"notes": ["The imaginary modes weren't calculated again with more k-points, although too few can make one where the bands are steep.", "There are imaginary modes at 2 of the 5 wavevectors that were calculated. The lowest calculated mode is 97i cm⁻¹ at Γ. It has 44% of its kinetic energy on W, 43% on Ti and 13% on N. So the crystal, as calculated, would distort at 0 K, unless zero-point motion prevents it. Heat can make such a structure stable, which harmonic phonons can't show.", "The sums over the modes don't count as values, since they need every mode to be real. With every imaginary mode, which is 3.6% of all, taken as a real one of the same size, the sums over the zone give a mean frequency of 346 cm⁻¹, a zero-point energy of 64.3 meV per atom, and at 298 K an entropy of 21.3 and a heat capacity of 19.2 J/(K·mol of atoms). The lowest gap in the spectrum runs from 269 to 457 cm⁻¹."]}, "run_times": {"this_property": ["Our DFT code, r²SCAN single point (8 atoms, 1,024 k-points): 8 s on 4 vCPUs (AMD EPYC).", "Our DFT code, r²SCAN single point, 14 runs: from 15 s (8 atoms, 1,024 k-points) to 71 s (32 atoms, 256 k-points) on 16 vCPUs (AMD EPYC), summing to 8.0 min.", "phonopy, phonon spectrum and thermal properties from given force constants (8 atoms): 1 s on 4 vCPUs (Intel Xeon).", "phonopy, phonon density of states from given force constants (8 atoms): 1 s on 4 vCPUs (AMD EPYC).", "phonopy, phonon dispersion from given force constants (8 atoms): 1 s on 4 vCPUs (AMD EPYC).", "Together these used 2.1 vCPU-hours."]}}